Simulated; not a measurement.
{"material": "amorphous SiO₂/largely crystalline HfO₂ with an oxide layer of 75% B and 25% Hg", "family": "dipole layers between amorphous silica and largely crystalline hafnia", "design": {"dopant": "Hg", "codopant": "B", "share": 75}, "added_cations_1e14_per_cm2": {"B": 5.44, "Hg": 1.81}, "method": "Learned potentials made this structure. NEP89 quenched the two films, and PET-MAD relaxed them, and then, with every mass set to 25 u, melted the middle of the stack at 5000 K, held it at 3200 K for 4.5 ps, cooled it to 1400 K in 9 ps and then to 100 K, and relaxed it. r²SCAN at 500 eV (PAW, Γ point, dipole correction) then relaxed it for up to 12 steps, towards 0.12 eV/Å. Atoms tagged 0 stayed where the potentials put them, and those tagged 2 moved as one body. The undoped stacks' and crystalline oxides' values were calculated beforehand in the DFT code, with the same PAW files. A threshold shift is the vacuum step of a blank, which is the same stack with a layer of HfO₂, less this stack's.", "check_against_measurements": "This method missed its check: for six elements, differences between mean shifts were 0.32 V off, where 0.25 was allowed and predicting no change gives 0.44. That supports a large change's direction, and not its size. The other quantities are unchecked. No measured shift was compared for B. No measured shift was compared for Hg.", "limits": "There is no silicon channel, gate metal or fixed charge, and the layer was put at the interface by hand. The potentials have no explicit long-range electrostatics. PET-MAD's energies favour large dipoles more than r²SCAN's do, so it probably exaggerates differences between layers. The slab's free faces can set its gap. The melt's height is fixed by an assumed volume for each oxide, which the added thickness mostly repeats.", "note": "This is one small glass. Its step scatters from glass to glass by 0.6 to 1.2 V, depending on the layer, so only the mean of many is a prediction. A state's shares are as the DFT code divides it among the atoms, and another division would give other shares.", "zero_of_the_shifts": "The blank only adds HfO₂ to HfO₂, which should shift nothing, yet its vacuum step lies 0.26 ± 0.05 V from that of the stack with no layer, for an unknown cause. So the zero of these shifts is unsure by about that much, and those from the blank were mostly more negative than the measured ones.", "threshold_shift_of_all_cells_V": {"mean": -0.563, "standard_error": 0.1, "cells": 96, "mean_from_the_stack_with_no_layer": -0.303}, "r2SCAN": {"vacuum_step_hafnia_less_silica_eV": -0.847, "slab_gap_eV": 0.827, "highest_filled_state_shares": {"O": 0.93, "Si": 0.0, "Hf": 0.02, "B": 0.02, "Hg": 0.02}, "lowest_empty_state_shares": {"O": 0.44, "Si": 0.0, "Hf": 0.03, "B": 0.01, "Hg": 0.52}, "threshold_shift_V": -0.16, "largest_force_left_eV_per_angstrom": 1.297, "dopants": {"B": {"effective_coordination_number": 2.98, "oxygen_bond_angstrom": 1.377, "share_of_its_oxygens_on_Si": 0.14, "share_of_its_oxygens_on_Hf": 0.64}, "Hg": {"effective_coordination_number": 4.71, "oxygen_bond_angstrom": 2.431, "share_of_its_oxygens_on_Si": 0.0, "share_of_its_oxygens_on_Hf": 0.9}}, "Si_O_Si_bridges": 47, "oxygens_on_one_Si": 2, "O_O_bonds": 0}, "structure_from_the_learned_potentials": {"cell_angstrom": [10.5, 10.5, 29.0], "elements": "O Si O Si O O O O O O Si O Si O O O O Si O Si O O O Si O O Si O O O O Si Si Si O O Si O Si O O O O O O O Si Si Si O Si O Si Si O Si O O O O Si O Si Si O O O O O O Si O O Hf O O Hf Hf Hf Hf O Hf O O Hf O Hf Hf Hf Hf O Hf O O O Hf O O Hf Hf O O O O O O O O O O O Hf Hf O O O O O Hf O Hf Hf O Hf Hf O O O Hf O O O O O O O Hf O O O O O O O O O B B O O O B B Hg O O O O B B O Hg O", "tags": "0111001110100100101001000110011000001110001100011101000001111011111110112112122221121222211112211221122221221212112122212112111222211211111212111111111111111111111", "positions_angstrom": [[3.092, 1.121, 7.712], [0.402, 8.67, 11.494], [5.404, 5.815, 9.813], [5.88, 9.034, 10.964], [2.183, 6.984, 5.921], [3.866, 6.94, 7.961], [1.722, 2.19, 9.737], [10.236, 8.204, 10.068], [2.73, 0.789, 11.743], [9.058, 6.115, 8.63], [2.896, 9.934, 10.87], [5.565, 9.463, 7.554], [1.804, 0.98, 8.677], [0.248, 5.75, 10.602], [3.583, 2.873, 5.898], [0.832, 9.074, 6.559], [9.357, 1.474, 10.111], [8.568, 6.41, 7.12], [2.082, 10.109, 9.476], [7.041, 9.083, 8.115], [3.903, 4.361, 8.195], [0.031, 7.522, 12.573], [1.005, 6.893, 8.232], [4.42, 4.039, 6.681], [9.868, 6.897, 6.23], [5.376, 7.679, 11.667], [7.056, 2.09, 12.235], [9.535, 0.22, 5.551], [8.294, 2.97, 8.18], [0.484, 2.145, 12.059], [4.48, 9.767, 10.618], [8.001, 0.454, 6.084], [0.483, 0.132, 6.286], [3.167, 1.306, 6.107], [6.786, 10.088, 5.346], [8.024, 4.979, 6.497], [3.002, 4.997, 11.776], [7.196, 5.898, 11.761], [8.2, 4.652, 12.008], [7.524, 7.674, 7.361], [7.779, 2.079, 5.905], [0.487, 0.898, 7.733], [6.846, 8.836, 9.675], [9.54, 5.095, 12.799], [7.997, 10.326, 7.613], [5.934, 3.531, 6.887], [3.774, 6.914, 6.317], [8.27, 2.642, 9.776], [1.947, 2.152, 11.357], [2.054, 8.717, 11.54], [7.532, 3.424, 6.829], [4.515, 5.332, 12.272], [3.947, 5.738, 9.068], [5.308, 9.598, 5.957], [4.627, 8.132, 5.605], [0.841, 7.464, 6.708], [4.285, 0.281, 5.539], [6.906, 2.128, 10.579], [6.898, 9.743, 11.974], [10.33, 10.128, 11.801], [9.779, 1.125, 11.654], [4.343, 5.45, 5.853], [10.37, 6.727, 9.387], [5.645, 6.121, 11.398], [8.647, 3.996, 10.584], [1.779, 5.549, 12.686], [2.85, 3.398, 11.768], [2.88, 5.657, 10.272], [8.477, 1.349, 12.58], [1.712, 0.873, 5.474], [0.279, 5.959, 12.225], [7.285, 3.591, 12.797], [3.781, 3.117, 21.647], [8.155, 9.559, 15.812], [2.71, 3.21, 18.154], [8.982, 8.363, 23.602], [3.974, 10.113, 19.472], [10.278, 3.112, 23.23], [2.367, 8.365, 22.129], [5.03, 3.113, 23.232], [6.502, 10.113, 21.84], [6.711, 1.237, 17.963], [4.863, 1.187, 15.194], [9.031, 6.612, 21.644], [9.232, 9.994, 19.594], [8.981, 1.365, 23.602], [10.278, 6.612, 23.23], [10.28, 10.112, 23.231], [7.616, 1.363, 22.126], [1.377, 4.848, 18.04], [2.691, 8.366, 20.031], [4.029, 3.067, 19.606], [5.187, 4.66, 19.447], [9.03, 10.112, 21.645], [3.733, 8.366, 23.605], [6.686, 5.015, 18.12], [9.937, 8.597, 16.319], [3.732, 4.869, 23.606], [2.366, 4.866, 22.13], [3.884, 6.634, 19.516], [3.626, 3.201, 15.483], [0.923, 4.863, 23.652], [3.732, 1.366, 23.604], [8.982, 4.864, 23.603], [1.253, 6.615, 21.841], [10.435, 0.957, 19.151], [9.032, 3.113, 21.644], [6.175, 8.362, 23.65], [7.931, 1.323, 19.895], [6.504, 3.112, 21.841], [6.198, 10.016, 14.237], [5.03, 10.112, 23.231], [1.526, 1.557, 18.056], [2.614, 1.374, 20.008], [6.174, 1.362, 23.653], [7.822, 8.348, 20.09], [1.253, 3.113, 21.843], [1.253, 10.115, 21.842], [7.617, 4.863, 22.126], [0.002, 6.522, 17.388], [2.365, 1.364, 22.13], [9.358, 6.638, 19.557], [10.369, 8.368, 19.464], [7.616, 8.363, 22.127], [6.506, 8.301, 18.446], [2.645, 4.895, 20.043], [2.594, 10.286, 17.944], [3.781, 10.114, 21.646], [5.029, 6.612, 23.23], [6.502, 6.612, 21.84], [3.782, 6.616, 21.646], [7.913, 4.832, 19.984], [8.038, 9.802, 17.998], [0.924, 8.363, 23.654], [7.671, 3.161, 18.066], [5.17, 1.42, 19.538], [9.165, 3.133, 19.425], [5.349, 6.686, 18.078], [10.436, 4.986, 19.592], [0.924, 1.362, 23.654], [8.849, 6.598, 15.639], [6.174, 4.862, 23.652], [5.471, 10.011, 17.948], [5.12, 8.405, 19.893], [5.275, 2.525, 17.092], [1.641, 4.36, 16.075], [5.602, 0.772, 14.172], [2.277, 3.174, 15.856], [7.913, 6.65, 18.212], [7.604, 0.894, 16.168], [6.961, 7.965, 16.207], [7.501, 6.645, 15.994], [9.791, 7.217, 16.43], [1.534, 8.434, 17.669], [8.338, 9.227, 13.821], [5.785, 1.512, 13.015], [1.698, 1.942, 16.088], [2.627, 6.47, 17.975], [4.586, 2.34, 15.926], [7.183, 9.628, 13.306], [0.101, 3.132, 18.034], [3.567, 7.386, 15.363], [6.785, 5.521, 16.139]]}, "structure_after_r2SCAN": {"cell_angstrom": [10.5, 10.5, 29.0], "elements": "O Si O Si O O O O O O Si O Si O O O O Si O Si O O O Si O O Si O O O O Si Si Si O O Si O Si O O O O O O O Si Si Si O Si O Si Si O Si O O O O Si O Si Si O O O O O O Si O O Hf O O Hf Hf Hf Hf O Hf O O Hf O Hf Hf Hf Hf O Hf O O O Hf O O Hf Hf O O O O O O O O O O O Hf Hf O O O O O Hf O Hf Hf O Hf Hf O O O Hf O O O O O O O Hf O O O O O O O O O B B O O O B B Hg O O O O B B O Hg O", "tags": "0111001110100100101001000110011000001110001100011101000001111011111110112112122221121222211112211221122221221212112122212112111222211211111212111111111111111111111", "positions_angstrom": [[3.092, 1.121, 7.712], [0.413, 8.693, 11.477], [5.389, 5.837, 9.841], [5.889, 9.072, 10.952], [2.183, 6.984, 5.921], [3.866, 6.94, 7.961], [1.722, 2.192, 9.737], [10.243, 8.214, 10.062], [2.799, 0.813, 11.708], [9.058, 6.115, 8.63], [2.911, 9.942, 10.848], [5.565, 9.463, 7.554], [1.804, 0.98, 8.677], [0.263, 5.76, 10.6], [3.583, 2.873, 5.898], [0.832, 9.074, 6.559], [9.394, 1.531, 10.148], [8.568, 6.41, 7.12], [2.065, 10.111, 9.478], [7.041, 9.083, 8.115], [3.903, 4.361, 8.195], [0.042, 7.547, 12.561], [1.005, 6.893, 8.232], [4.42, 4.039, 6.681], [9.868, 6.897, 6.23], [5.43, 7.724, 11.696], [7.104, 2.123, 12.267], [9.535, 0.22, 5.551], [8.294, 2.97, 8.18], [0.542, 2.131, 12.102], [4.482, 9.746, 10.552], [8.001, 0.454, 6.084], [0.483, 0.132, 6.286], [3.167, 1.306, 6.107], [6.786, 10.088, 5.346], [8.024, 4.979, 6.497], [3.0, 5.029, 11.76], [7.194, 5.911, 11.786], [8.219, 4.686, 12.025], [7.524, 7.674, 7.361], [7.779, 2.079, 5.905], [0.487, 0.898, 7.733], [6.869, 8.867, 9.687], [9.562, 5.132, 12.816], [7.997, 10.326, 7.613], [5.934, 3.531, 6.887], [3.774, 6.914, 6.317], [8.304, 2.687, 9.789], [1.978, 2.164, 11.345], [2.064, 8.741, 11.538], [7.532, 3.424, 6.829], [4.495, 5.402, 12.3], [3.947, 5.738, 9.068], [5.308, 9.598, 5.957], [4.627, 8.132, 5.605], [0.841, 7.464, 6.708], [4.285, 0.281, 5.539], [6.942, 2.182, 10.618], [6.837, 9.83, 12.002], [10.314, 10.133, 11.823], [9.809, 1.147, 11.681], [4.343, 5.45, 5.853], [10.37, 6.734, 9.379], [5.651, 6.16, 11.413], [8.66, 4.05, 10.595], [1.794, 5.58, 12.706], [2.87, 3.43, 11.743], [2.871, 5.687, 10.266], [8.508, 1.365, 12.619], [1.712, 0.873, 5.474], [0.293, 5.988, 12.212], [7.337, 3.616, 12.843], [3.138, 2.869, 21.816], [7.504, 9.357, 15.91], [2.093, 2.983, 18.325], [8.338, 8.115, 23.771], [3.353, 9.898, 19.62], [9.635, 2.864, 23.399], [1.724, 8.117, 22.298], [4.387, 2.865, 23.4], [5.859, 9.865, 22.008], [6.121, 1.012, 18.136], [4.687, 1.36, 15.077], [8.388, 6.364, 21.813], [8.575, 9.743, 19.75], [8.338, 1.117, 23.77], [9.635, 6.364, 23.398], [9.636, 9.864, 23.4], [6.972, 1.114, 22.295], [0.713, 4.594, 18.324], [2.059, 8.12, 20.104], [3.4, 2.818, 19.798], [4.544, 4.436, 19.585], [8.387, 9.863, 21.813], [3.089, 8.117, 23.774], [6.076, 4.695, 18.315], [9.226, 8.242, 16.575], [3.089, 4.621, 23.775], [1.723, 4.618, 22.299], [3.253, 6.412, 19.682], [3.07, 3.033, 15.673], [0.28, 4.615, 23.821], [3.089, 1.118, 23.773], [8.339, 4.616, 23.771], [0.61, 6.366, 22.01], [9.85, 0.66, 19.338], [8.389, 2.865, 21.812], [5.532, 8.114, 23.819], [7.324, 1.072, 20.014], [5.86, 2.864, 22.01], [5.934, 10.029, 14.223], [4.386, 9.864, 23.4], [0.915, 1.297, 18.266], [2.008, 1.135, 20.134], [5.531, 1.114, 23.821], [7.179, 8.088, 20.225], [0.61, 2.865, 22.011], [0.61, 9.867, 22.011], [6.973, 4.614, 22.295], [-0.694, 6.152, 17.561], [1.722, 1.116, 22.299], [8.644, 6.377, 19.742], [9.72, 8.094, 19.647], [6.972, 8.115, 22.296], [5.856, 8.077, 18.595], [1.968, 4.728, 20.133], [1.947, 10.017, 18.088], [3.138, 9.866, 21.815], [4.386, 6.364, 23.399], [5.859, 6.364, 22.008], [3.139, 6.368, 21.815], [7.254, 4.59, 20.126], [7.396, 9.535, 18.131], [0.281, 8.115, 23.823], [7.12, 2.933, 18.217], [4.56, 1.21, 19.69], [8.535, 2.905, 19.622], [4.684, 6.483, 18.217], [9.768, 4.724, 19.8], [0.281, 1.114, 23.823], [8.118, 6.281, 15.816], [5.531, 4.614, 23.821], [4.835, 9.805, 18.109], [4.476, 8.179, 20.061], [4.752, 2.392, 17.252], [1.111, 4.16, 16.241], [5.46, 0.835, 14.129], [1.725, 2.951, 16.041], [7.227, 6.387, 18.332], [7.039, 0.69, 16.371], [6.282, 7.731, 16.288], [6.779, 6.417, 16.112], [9.075, 6.867, 16.635], [0.779, 8.235, 17.875], [8.066, 9.155, 13.979], [5.812, 1.574, 13.058], [1.123, 1.744, 16.264], [2.016, 6.24, 18.016], [4.178, 2.259, 16.008], [6.99, 9.631, 13.342], [-0.5, 2.879, 18.225], [3.362, 5.697, 16.23], [6.011, 5.294, 16.264]]}, "run_times": ["melt and quench of 2 cells with the learned potential PET-MAD, 64 runs (163 atoms): 2,008 to 6,392 s each on 4 vCPUs (AMD EPYC, Intel Xeon).", "r²SCAN relaxation, 120 runs (163 atoms): 135 to 1,587 s each on 16 vCPUs (AMD EPYC, Intel Xeon).", "HSE06 single point, 3 runs (163 atoms): 745 to 1,022 s each on 16 vCPUs (Intel Xeon)."]}